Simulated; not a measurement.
{"subject": "Diffusion of one Mn adatom on Ti(0001) under 3% of biaxial tension", "series": ["Adatoms on Ti(0001) under 3% of biaxial tension, in which the adatom changes", "Mn adatoms on Ti(0001), under strain, in which the biaxial strain changes"], "substrate": "The cell has Ti₆₄ and one adatom, in 11.95 × 11.95 Å at 60°, and is 22.2 Å high. It was cut from the hcp crystal (a = 2.901 Å in PBEsol, and r²SCAN+rVV10's c/a of 1.580), with close-packed rows along x, and its lowest 32 atoms are held. In PBEsol the slab's moments of over 0.3 μB are of both signs. The clean slab was relaxed in each semilocal method, also from one random shake, which found nothing lower by over 0.02 eV. No other reconstruction was tried, whatever the real face does.", "method": {"PBEsol": "Plane-wave PAW in the DFT code, with a cutoff of 420 eV (the middle of a smooth one), 3 × 3 k-points centred on Γ, Gaussian smearing of 0.15 eV extrapolated to zero, and a dipole correction. Spin is collinear, with a free moment. Each site and saddle is converged to 0.03 eV/Å on DFT's own forces, and each saddle's DFT curvature along its path is negative or nearly zero, unless a doubt says otherwise. Forces had an SCF tolerance of 1e-6 eV an atom, which is looser than the default. Each energy had the default, and the program's search for lower electronic states. In a magnetic slab that search keeps the order of the slab's moments.", "r²SCAN+rVV10": "Converged in the same way at its own lattice constant (+0.9%), with a cutoff of 510 eV. PBEsol's points didn't give its barriers, so it had a search of its own, from those paths.", "RPBE": "Converged in the same way at its own lattice constant (+2.3%), with a cutoff of 420 eV. PBEsol's points didn't give its barriers, so it had a search of its own, from those paths.", "search": "The learned potential PET-OMat-S v1.0.0, corrected to this case's 27 PBEsol points, proposed the structures. From 6 unlike places it found 1 site and traced 1 path between sites, and 1 exchange with one surface atom, of which DFT followed the lowest if it came within about 0.6 eV of the hops. Every energy here is DFT's, but which sites a saddle joins, and the stability of each point in other directions, rest on that corrected potential.", "left_out": "The energies have no zero-point or thermal part, and no spin–orbit coupling. The cell is neutral, and the surface has no defects but those named."}, "known_errors": ["No measurement on a strained, capped, alloyed or partly covered metal was compared. Against 87 measured barriers on flat faces, mostly of metals, r²SCAN+rVV10's median error is 26% (0.08 eV), more often too high than too low, which misses our mark of 20%. Between cases that share an adatom or a substrate and differ by over 0.1 eV, it has the right order in 169 of 186 pairs, with a mean error of 47% of the mean difference. The measurements have errors too, and those of different laboratories sometimes differ severalfold. On the 67 that all three have, the median errors are 25% in r²SCAN+rVV10, 26% in PBEsol and 19% in RPBE.", "Against 26 measured adsorption energies of metal atoms, nearly all on metals, r²SCAN+rVV10's median error is 26% (0.53 eV; always guessing the measured median gives 15%), and it binds too strongly in 21. That misses our mark of 10%.", "A harder search from other starts, begun on another potential, was made for 24 random cases of this sort. It changed none of 31 barriers by over 0.03 eV, and 2 more had a value in only one of the searches. Rearranged structures are only met by chance, and it met one over 0.1 eV below the usual search's lowest in 1 of those cases. In one its lowest site was 1.6 eV (20%) higher.", "In 15 random cases on flat metals, two more layers with a finer k-mesh and more vacuum changed barriers by a mean of 0.01 eV (2% of their mean size) and at most 0.03 eV, and adsorption energies by a mean of 0.04 eV (1% or less of their mean size) and at most 0.14 eV. In 1 case the larger cell gave no barrier. In one more the two cells' lowest sites were unlike structures, 2.8 eV apart.", "In 11 random cases on flat metals, a wider cell changed barriers by a mean of 0.01 eV (3% of their mean size) and at most 0.07 eV, and adsorption energies by a mean of 0.04 eV (1% of their mean size) and at most 0.11 eV. In one more the two cells' lowest sites were unlike structures, 1.1 eV apart."], "meanings": "An adsorption energy is from the clean slab and the free atom, and is negative where the atom binds. A barrier for hopping is the highest saddle on the lowest route that was found from the adatom's lowest site to a copy of it, less that site's energy. A structure counts as rearranged, and not as a site, if an atom of the slab has left its place, or if the adatom lies over 2 Å below where it would touch the slab from above (by covalent radii). In an exchange the adatom takes a surface atom's place, and that atom becomes the adatom. Its barrier also counts from the lowest site.", "doubts": ["Some of these results are doubtful; see the notes after them."], "energies_eV": {"barrier for hopping, in the easiest direction": {"PBEsol": 0.281, "r²SCAN+rVV10": 0.034}, "barrier for exchange with a surface atom": {"PBEsol": 0.337, "RPBE": 0.938}, "adsorption energy": {"PBEsol": -3.652, "r²SCAN+rVV10": -2.888, "RPBE": -2.735}}, "not_found": ["RPBE has no barrier for hopping in the easiest direction, as it didn't converge on a saddle at the top of the path."], "agreement_between_methods": ["The barrier for hopping spans 0.247 eV among these 2 methods, or 157% of their mean size.", "The adsorption energy spans 0.917 eV among these 3 methods, or 30% of their mean size.", "They agree on the sign of each energy that more than one of them gives."], "rates_per_second": {"about": "At 25, 100, 250 and 400 °C, for crossing one copy of that saddle from the site that its barrier counts from, by transition-state theory with no tunnelling or recrossing. Every method takes PBEsol's prefactors, which treat the adatom alone, on a held slab, as a quantum harmonic oscillator. The prefactors haven't been checked against measurements, and an error of 0.1 eV in a barrier changes a rate 49-fold at 25 °C and 5.6-fold at 400 °C.", "hopping, in the easiest direction": {"prefactor": "2.5e12, 2.4e12, 2.4e12, 2.4e12 (from vibrations of 2.4, 2.5 and 7.6 THz at the site, and 2.8 and 6.5 THz across the saddle)", "note": "The barrier is under 3 kT from 25 °C in r²SCAN+rVV10. The motion is then no longer by separate hops, and the rate is only a scale.", "PBEsol": "4.4e7, 3.9e8, 4.8e9, 1.9e10", "r²SCAN+rVV10": "6.6e11, 8.5e11, 1.1e12, 1.3e12", "fastest_over_slowest": "1.5e4, 2.2e3, 2.4e2, 71"}, "exchange with a surface atom": {"prefactor": "2.5e12, 2.4e12, 2.4e12, 2.4e12 (assumed to be that for hopping in the easiest direction, so these rates may be tenfold off or more)", "PBEsol": "5.0e6, 6.9e7, 1.4e9, 7.3e9", "RPBE": "3.4e-4, 5.2e-1, 2.2e3, 2.3e5", "fastest_over_slowest": "1.4e10, 1.3e8, 6.2e5, 3.2e4"}}, "routes_in_PBEsol": {"barrier for hopping, in the easiest direction": "Routes of this height span the whole plane. On the corrected potential one of them has 1 move, of 3.0 Å, and advances by (-3.0, 0.0) Å.", "barrier for exchange with a surface atom": "On the corrected potential the Ti atom that is pushed out ends 2.0 Å from where the adatom was."}, "sites_and_saddles_in_PBEsol": {"lowest site": {"place": "an fcc hollow (above no atom of the second layer)", "nearest_neighbours_A": "2 Ti at 2.21, 1 Ti at 2.22", "height_over_the_clean_slab's_outermost_atom_A": 1.4, "most_displaced_atom_of_the_slab": "Ti, by 0.18 Å", "adatom's_Hirshfeld_moment_muB_along_the_top_layer's": -0.14, "change_in_the_work_function_eV": -0.08, "atoms_around_the_adatom_A": "Mn 0.00 0.00 0.00; Ti -1.40 0.83 -1.49; Ti 0.02 -1.63 -1.49; Ti 1.44 0.83 -1.48; Ti -2.82 -1.64 -1.31; Ti 0.03 3.31 -1.32; Ti 2.88 -1.64 -1.32; Ti -1.51 -0.88 -3.61; Ti 0.03 1.78 -3.61; Ti 1.56 -0.87 -3.61"}, "saddle of the hop": {"energy_over_the_lowest_site_eV": 0.281, "place": "0.4 Å from an hcp hollow (above an atom of the second layer)", "nearest_neighbours_A": "1 Ti at 2.08, 2 Ti at 2.34", "height_over_the_clean_slab's_outermost_atom_A": 1.38, "most_displaced_atom_of_the_slab": "Ti, by 0.28 Å", "adatom's_Hirshfeld_moment_muB_along_the_top_layer's": -0.23, "change_in_the_work_function_eV": -0.06, "adatom's_rough_share_of_the_motion_along_the_path": 0.7, "atoms_around_the_adatom_A": "Mn 0.00 0.00 0.00; Ti 0.00 1.25 -1.66; Ti 1.40 -1.29 -1.37; Ti -1.40 -1.29 -1.36; Ti 2.85 1.25 -1.23; Ti -2.86 1.25 -1.23; Ti 0.00 -0.56 -3.65"}, "saddle of the exchange": {"energy_over_the_lowest_site_eV": 0.337, "nearest_neighbours_A": "1 Ti at 2.03, 1 Ti at 2.18, 1 Ti at 2.44", "height_over_the_clean_slab's_outermost_atom_A": 0.68, "most_displaced_atom_of_the_slab": "Ti, by 0.57 Å", "adatom's_Hirshfeld_moment_muB_along_the_top_layer's": -0.52, "change_in_the_work_function_eV": 0.08, "adatom's_rough_share_of_the_motion_along_the_path": 0.51, "atoms_around_the_adatom_A": "Mn 0.00 0.00 0.00; Ti -1.05 -1.68 -0.48; Ti 0.94 1.77 -0.86; Ti -2.06 1.13 -0.65; Ti 2.01 -1.30 -0.53; Ti 0.55 -0.43 -2.61; Ti -2.35 -0.58 -2.75; Ti -0.84 2.23 -2.84; Ti 3.80 1.29 -0.66; Ti -0.88 3.92 -0.68; Ti 0.76 -4.00 -0.71"}, "end of the exchange": {"nearest_neighbours_A": "1 Ti at 1.93", "height_over_the_clean_slab's_outermost_atom_A": -0.28, "most_displaced_atom_of_the_slab": "Ti, by 1.59 Å, with its neighbours 1 Mn at 1.93 Å", "place": "in the place of the atom that it pushed out", "adatom's_Hirshfeld_moment_muB_along_the_top_layer's": -0.03, "change_in_the_work_function_eV": -0.27, "atoms_around_the_adatom_A": "Mn 0.00 0.00 0.00; Ti -0.57 -0.32 1.81; Ti 1.29 0.78 -1.86; Ti -0.30 -1.79 -1.96; Ti 1.12 -2.42 0.28; Ti -1.71 0.69 -1.97; Ti -1.54 2.21 0.27; Ti 2.79 -0.05 0.34; Ti 1.32 2.48 0.33; Ti -3.00 -0.15 0.20; Ti -1.66 -2.50 0.20; Ti 2.74 -1.78 -1.79; Ti -0.19 3.32 -1.80; Ti -0.23 -0.10 -4.14"}}, "in_the_other_searches": {"r²SCAN+rVV10": {"lowest site": {"place": "a bridge", "nearest_neighbours_A": "2 Ti at 2.58, 1 Ti at 3.01, 1 Ti at 3.03", "size_of_the_adatom's_moment_muB": 4.19}, "saddle of the easiest hop": {"place": "0.5 Å from a bridge", "nearest_neighbours_A": "1 Ti at 2.49, 1 Ti at 2.77, 1 Ti at 2.98", "size_of_the_adatom's_moment_muB": 4.45}}, "RPBE": {"lowest site": {"place": "a bridge", "nearest_neighbours_A": "1 Ti at 2.54, 1 Ti at 2.55, 1 Ti at 2.98, 1 Ti at 3.04", "size_of_the_adatom's_moment_muB": 3.73}}}, "clean_surface": {"work_function_eV": {"PBEsol": 4.32, "r²SCAN+rVV10": 3.99, "RPBE": 3.9}, "top_layer's_d_band_centre_from_the_Fermi_level_eV": {"PBEsol": {"Ti": 1.0}}, "largest_Hirshfeld_moment_of_an_atom_muB": {"PBEsol": 0.96, "r²SCAN+rVV10": 1.79, "RPBE": 1.29}}, "free_atom": {"moment_muB": {"PBEsol": 5.0, "r²SCAN+rVV10": 5.0, "RPBE": 5.0}}, "notes_on_the_results": {"doubts": ["The search in r²SCAN+rVV10 ended with a site or path that DFT hadn't converged and that might change a barrier.", "The separate search in r²SCAN+rVV10 gave a lower barrier for hopping in the easiest direction. Its saddle isn't quite PBEsol's, so the difference may be a missed path's, and not the functional's.", "The methods give the adatom unlike spins at its lowest site, with 0.1 μB in PBEsol, 4.2 μB in r²SCAN+rVV10 and 3.7 μB in RPBE."]}, "run_times": ["r²SCAN+rVV10 relaxation of a bulk metal in the DFT code (2 atoms): 12 s on 8 vCPUs (AMD EPYC).", "r²SCAN+rVV10 relaxation of a clean slab (64 atoms): 1,279 s on 16 vCPUs (AMD EPYC).", "PBEsol relaxation of a bulk metal in the DFT code (2 atoms): 9 s on 8 vCPUs (AMD EPYC).", "PBEsol relaxation of a clean slab, 2 runs (64 atoms): 198 to 761 s each on 16 vCPUs (Intel Xeon).", "search for sites and paths on the learned potential PET-OMat-S v1.0.0 (65 atoms): 133 s on 8 vCPUs (AMD EPYC).", "PBEsol single points that steer the search in the DFT code, 4 runs (65 atoms): 36 to 44 s each on one H100.", "search for sites and paths on the learned potential PET-OMat-S v1.0.0, corrected to the DFT points so far, 14 runs (65 atoms): 92 to 553 s each on 8 vCPUs (AMD EPYC, Intel Xeon).", "PBEsol points that settle a minimum, and its search for lower states, in the DFT code, 3 runs (65 atoms): 51 to 64 s each on one H100.", "PBEsol points that settle a saddle, and its search for lower states, in the DFT code, 3 runs (65 atoms): 63 to 75 s each on one H100.", "PBEsol single point of a clean slab, with the search for lower states, in the DFT code (64 atoms): 984 s on 16 vCPUs (AMD EPYC 9755).", "PBEsol states of a free atom in the DFT code (1 atoms): 10 s on 8 vCPUs (AMD EPYC).", "PBEsol single points for the adatom's vibrations in the DFT code, 2 runs (65 atoms): 34 to 36 s each on one H100.", "r²SCAN+rVV10 single point of a clean slab, with the search for lower states, in the DFT code (64 atoms): 29 s on one H100.", "r²SCAN+rVV10 states of a free atom in the DFT code (1 atoms): 39 s on 8 vCPUs (AMD EPYC).", "r²SCAN+rVV10 points that settle a minimum, and its search for lower states, in the DFT code, 4 runs (65 atoms): 50 to 128 s each on one H100.", "r²SCAN+rVV10 points that settle a saddle, and its search for lower states, in the DFT code, 13 runs (65 atoms): 69 to 361 s each on one H100.", "r²SCAN+rVV10 single points that steer the search in the DFT code, 2 runs (65 atoms): 22 to 30 s each on one H100.", "RPBE relaxation of a bulk metal in the DFT code (2 atoms): 9 s on 8 vCPUs (AMD EPYC).", "RPBE relaxation of a clean slab, 2 runs (64 atoms): 195 to 349 s each on 16 vCPUs (AMD EPYC, AMD EPYC 9755).", "RPBE single point of a clean slab, with the search for lower states, in the DFT code (64 atoms): 366 s on 16 vCPUs (AMD EPYC).", "RPBE states of a free atom in the DFT code (1 atoms): 13 s on 8 vCPUs (AMD EPYC).", "RPBE points that settle a minimum, and its search for lower states, in the DFT code, 3 runs (65 atoms): 41 to 85 s each on one H100.", "RPBE points that settle a saddle, and its search for lower states, in the DFT code, 7 runs (65 atoms): 43 to 100 s each on one H100.", "RPBE single points that steer the search in the DFT code, 2 runs (65 atoms): 22 to 23 s each on one H100."]}